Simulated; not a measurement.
{"formula": "ZrPt8", "space_group": "I4/mmm", "property": "relaxed structure and formation energy", "method": {"name": "r²SCAN", "program": "our DFT code", "known_error": "On alloys and other crystals with few anions or none in our tests, it missed measured formation enthalpies by 0.05 eV per atom and volumes by 1.5% on average. Its competing phases and elements may have used any of our builds. Put on one zero, their energies agreed within 0.13 meV per atom in nine of ten, but about one magnetic run in fifty ended in another state."}, "notes": ["A learned potential took the relaxation's first steps, and DFT finished it. No distortion of lower symmetry was looked for, except any that an order of spins or orbitals brings, so the crystal may be unstable against one.", "The values with spin–orbit coupling rest on a further run, with no atom moved. All the others leave it out. In our tests on six compounds, our DFT code and VASP differed by 0.01 eV per atom on average in the coupling's effect on the formation energy.", "The hull is built from a list of measured and predicted phases of these elements, in the same method. Most of those were relaxed by a learned potential and then loosely by DFT, which in a few left the potential's cell as it was.", "In our tests the cohesive energies of 22 transition metals missed by 0.4 eV per atom on average, and a compound carries its elements' errors in proportion.", "The states at the Fermi level are averaged over about 0.1 eV.", "A label such as Pt1 counts that element's sites, in the structure's order.", "The formation energy is relative to ω-Zr (lower in r²SCAN than its usual form) and fcc Pt.", "Our list of phases has no other structure of this formula, so none was compared.", "The relaxed crystal is itself among the listed phases, one from the Materials Project."], "structure": {"cell": {"a": 8.444, "c": 3.969}, "sites": [["Zr", "2a", 0, 0, 0], ["Pt", "8h", 0.3351, 0.3351, 0], ["Pt", "8i", 0.3321, 0, 0]], "relaxed_in": "r²SCAN", "before_relaxation": {"source": "a calculated one from the Materials Project", "space_group": "I4/mmm", "cell": {"a": 8.451, "c": 3.971}, "sites": [["Zr", "2a", 0, 0, 0], ["Pt", "8h", 0.335, 0.335, 0], ["Pt", "8i", 0.3321, 0, 0]]}}, "values": {"formation_energy_eV_per_atom": -0.544, "energy_above_hull_meV_per_atom": 0, "cohesive_energy_eV_per_atom": 6.23, "band_gap_eV": 0.0, "states_at_fermi_level_per_eV_per_atom": 0.93, "unenhanced_sommerfeld_coefficient_mJ_per_K2_per_mol_of_atoms": 2.18, "density_g_per_cm3": 19.39, "volume_Å3_per_atom": 15.72, "magnetic_order": "none", "formation_energy_with_spin_orbit_eV_per_atom": -0.52, "band_gap_with_spin_orbit_eV": 0.0, "states_at_fermi_level_with_spin_orbit_per_eV_per_atom": 0.9, "dimensions_of_bonding": 3, "is_polar": false, "nearest_neighbours_Å": {"Pt–Pt": 2.78, "Zr–Pt": 2.8}, "neighbours": {"Zr": "12 Pt at 2.80 Å [cuboctahedron]", "Pt1": "10 Pt at 2.78 to 2.84 Å and 2 Zr at 2.80 Å [cuboctahedron]", "Pt2": "1 Zr at 2.80 Å and 11 Pt at 2.81 to 2.84 Å [cuboctahedron]"}, "shortest_distances_of_other_pairs_Å": {"Zr–Zr": 3.97}, "lowest_mixture_of_other_formulas": [{"formula": "ZrPt7", "space_group": "I4/mmm", "share_of_atoms": 0.889, "formation_energy_eV_per_atom": -0.573, "structure_is_from": "Alexandria"}, {"formula": "Pt", "share_of_atoms": 0.111}], "energy_above_that_mixture_meV_per_atom": -35}, "notes_on_the_results": {"notes": ["No lower state came from starting with parallel or opposed spins."]}, "run_times": {"relaxation_and_ground_state": ["The learned potential PET-MAD, first guess at the structure, which DFT may not use (9 atoms): 14 s on 4 vCPUs (AMD EPYC).", "Our DFT code, r²SCAN single point, 18 runs: from 6 s (9 atoms, 320 k-points, light settings) to 2.4 min (18 atoms, 160 k-points, spin-polarised, light settings) on 4 vCPUs, summing to 7.6 min.", "Our DFT code, r²SCAN relaxation, 2 runs (9 atoms): 15 s (320 k-points, 5 steps) and 44 s (648 k-points, 4 steps) on 4 vCPUs (Intel Xeon).", "Our DFT code, r²SCAN single point with band energies (9 atoms, 320 k-points, bands at 150 k-points): 30 s on 4 vCPUs (Intel Xeon Platinum 8488C).", "Our DFT code, r²SCAN single point with density of states (9 atoms, 192 k-points, 1,536-point k-mesh for the density of states): 12 s on 4 vCPUs (AMD EPYC).", "Our DFT code, r²SCAN+SOC single point with density of states (9 atoms, 192 k-points, 1,536-point k-mesh for the density of states): 58 s on 4 vCPUs (AMD EPYC).", "Together these used 42 vCPU-minutes."]}}